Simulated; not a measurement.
{"formula": "Ba3Sc2HfO9", "space_group": "P-3m1", "property": "surface energy and work function", "of": {"face": "(1 1 -2 0)", "termination": "half a plane of O, with Ba3Sc2HfO3 at 1.47 Å beneath it as cut"}, "method": {"name": "r²SCAN on a slab", "program": "dft", "known_error": "In our r²SCAN tests on four faces of Fe and Ni, work functions were 0.25 to 1.0 eV too low, and Fe's mean surface energy matched measurement; other magnets' are untested."}, "notes": ["The slab was started in the crystal's magnetic order, and no other was tried at the face.", "The surface stress is rough: in our test on one face of a metal, it went from 0.8 to 1.9 N/m with the mesh and the thickness.", "The moments are sizes, for each element's outermost atoms, however deep those lie. Each is within a sphere whose radius is about 0.4 of its atom's shortest bond, so a change in that bond at the face changes the value by that alone.", "The cut leaves half of one plane on each side, and a face that ends in a whole plane can have very different values.", "The cut breaks 24.2 Ba–O (2.94 to 2.98 Å) and 8.1 Sc–O (2.09 to 2.11 Å) bonds per nm², for the two new faces together.", "The slab is bare and stoichiometric. A learned potential (PET-OMat) chose its cut and starting positions, from which r²SCAN relaxed it. A reconstruction may have been missed, and no other thickness was tried.", "The values leave out spin–orbit coupling.", "The remaining notes are on the crystal's structure and ground state.", "r²SCAN can give a metal moments that are too large, or that the real one lacks, and can choose the wrong order."], "caution": "Some of these results are doubtful; see the notes after them.", "values": {"surface_energy_J_per_m2": 0.74, "work_function_eV": null, "tensile_surface_stress_averaged_over_directions_N_per_m": -0.2, "outer_atoms_move_out_from_slab_middle_A": {"O": {"least": -0.46, "greatest": -0.25}}, "moment_within_spheres_of_topmost_atoms_μB": {"O": {"least": 0, "greatest": 0.62}}, "their_moment_within_spheres_in_the_crystal_μB": {"O": 0.23}}, "structure": {"cell": {"a": 5.908, "c": 7.255}, "sites": [["Ba", "1a", 0, 0, 0], ["Ba", "2d", "1/3", "2/3", 0.33], ["Sc", "2d", "1/3", "2/3", 0.8291], ["Hf", "1b", 0, 0, 0.5], ["O", "3e", 0.5, 0, 0], ["O", "6i", 0.1654, 0.8346, 0.6656]], "relaxed_in": "r²SCAN", "starting_structure": "a calculated one from the Alexandria database", "slab": {"atoms": 60, "thickness_A": 11.8, "surface_cell": {"a": 7.25, "b": 10.23, "gamma": 90.0}}}, "ground_state": {"method": "r²SCAN", "program": "dft", "energy_above_hull_meV_per_atom": 65, "magnetic_order": "ferromagnetic"}, "notes_on_the_results": {"notes": ["The crystal has next to no gap, but the slab has one of 0.60 eV, and its Fermi level is taken at the middle of that. So its levels are unreliable, and aren't given as values.", "By its gap, even the slab's middle seems to have lost the crystal's carriers. So the surface energy and stress may depend on the slab's thickness, and needn't be a thick crystal's.", "Relaxing forms new O–O bonds of 1.49 Å.", "It moves O atoms by up to 1.5 Å, so the values are of a face that has rearranged, and may no longer end as it was cut.", "The remaining notes are on the crystal's structure and ground state.", "The ground state's Fermi level lies about 0.4 eV below a gap of about 4.3 eV, with 2 holes between them for every 15 atoms. The crystal's carriers and moments are those of holes in its anions' p bands. A functional without exact exchange spreads such holes too far, and so can a hybrid on the same symmetric structure. A real crystal would probably trap them, on single anions or in bonds between two, and not be a magnetic metal."]}, "run_times": {"this_property": ["The learned potential PET-OMat, first guess at the structure, which DFT may not use (15 atoms): 7 s on 4 vCPUs (Intel Xeon).", "The learned potential PET-OMat, screening and relaxations of candidate slabs, 3 runs (at most 96 atoms): from 98 s (1 face) to 5.5 min (13 faces) on 16 vCPUs (AMD EPYC), summing to 8.9 min.", "r²SCAN relaxation in a fixed cell, 5 runs (spin-polarised, cell with vacuum): from 60 s (30 atoms, 49 k-points, 7 steps) to 6.9 min (60 atoms, 20 k-points, 8 steps) on 16 vCPUs, summing to 18 min.", "r²SCAN single point, 10 runs (spin-polarised): from 31 s (30 atoms, 100 k-points, cell with vacuum) to 8.4 min (60 atoms, 40 k-points, cell with vacuum) on 16 vCPUs, summing to 35 min.", "r²SCAN single point with band energies, 2 runs (spin-polarised, cell with vacuum): 4.0 min (30 atoms, 80 k-points, bands at 22 k-points) and 7.1 min (60 atoms, 48 k-points, bands at 17 k-points) on 16 vCPUs (Intel Xeon).", "Together these used 19 vCPU-hours.", "These runs were for 5 cuts of its faces together."]}}